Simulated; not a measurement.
{"formula": "KGdThTe6", "space_group": "Amm2", "property": "electric field gradients and quadrupole couplings", "method": {"name": "r²SCAN+rVV10", "program": "dft", "known_error": "In our tests on 74 crystals, none a known magnet or with a U, 83 quadrupole couplings lay typically 10% from the measured ones, but small ones can be far off, and in four salts with nearly degenerate d orbitals Fe's Mössbauer splittings were mostly 1.6 to 3 times too large."}, "notes": ["The gradients are for atoms at rest. Vzz is the tensor's principal value of largest size. A coupling is the size of eQVzz/h, for the isotope's tabulated quadrupole moment Q (Stone, IAEA, INDC(NDS)-0833, 2021). A site's number counts its element's sites in the structure's order.", "Spin–orbit coupling is left out, which can move the gradients at and beside Gd, Th and Te. In our tests it moved some heavy elements' by next to nothing, and Bi's in Bi₂Se₃ by over half.", "The gradient at Gd is less sure than the known error says: in our tests on three metals, Gd's was 0.4 to 1.6 times the measured one.", "We haven't compared a gradient at Th with measurement, so the known error doesn't cover it.", "The gradients are those of the magnetic state, whose order, uneven filling of the orbitals or slight distortion can give a site a gradient or an asymmetry that the structure's symmetry forbids. Where it makes a site's atoms differ, the largest is given. An NQR line leaves out the hyperfine field of that order, which would split it.", "The remaining notes are on the crystal's structure and ground state.", "r²SCAN+rVV10 can choose the wrong magnetic order, or give one to a crystal that really has none."], "caution": "The crystal's structure or ground state is in some doubt; see the notes after the results.", "values": {"sites": {"K": {"Vzz_1e21_V_per_m2": 0.45, "asymmetry": 0.56, "Vzz_axis": "along a", "isotope": "39K", "quadrupole_coupling_size_MHz": 0.663, "highest_NQR_line_MHz": 0.348}, "Gd": {"Vzz_1e21_V_per_m2": 1.63, "asymmetry": 0.62, "isotope": "155Gd", "quadrupole_coupling_size_MHz": 50.0, "highest_NQR_line_MHz": 26.5}, "Th": {"Vzz_1e21_V_per_m2": 4.91, "asymmetry": 0.22, "isotope": "229Th", "quadrupole_coupling_size_MHz": 370, "highest_NQR_line_MHz": 110}, "Te1": {"Vzz_1e21_V_per_m2": -6.65, "asymmetry": 0.39}, "Te2": {"Vzz_1e21_V_per_m2": -4.48, "asymmetry": 0.25}, "Te3": {"Vzz_1e21_V_per_m2": 78.7, "asymmetry": 0.04}, "Te4": {"Vzz_1e21_V_per_m2": 73.8, "asymmetry": 0.02}}}, "structure": {"cell": {"a": 6.201, "b": 4.425, "c": 23.496}, "sites": [["K", "2a", 0, 0, 0], ["Gd", "2a", 0, 0, 0.1841], ["Th", "2b", 0.5, 0, 0.8192], ["Te", "2a", 0, 0, 0.7799], ["Te", "2b", 0.5, 0, 0.2257], ["Te", "4c", 0.2247, 0, 0.6048], ["Te", "4c", 0.2758, 0, 0.4015]], "relaxed_in": "r²SCAN+rVV10", "starting_structure": "a calculated one, made by putting other elements into a structure from the Materials Project or the Crystallography Open Database and relaxing it with the learned potential PET-OMat"}, "ground_state": {"method": "r²SCAN+rVV10", "program": "dft", "energy_above_hull_meV_per_atom": 37, "magnetic_order": "ferromagnetic", "kind_of_order_is_decided_in_this_method": false}, "notes_on_the_results": {"notes": ["The remaining notes are on the crystal's structure and ground state.", "The magnetic order is undecided, since the lowest states are too close to rank with confidence.", "In r²SCAN+rVV10, a gap as narrow as this crystal's is often half the real one, or less."]}, "run_times": {"this_property": ["r²SCAN+rVV10 single point with electric field gradients (9 atoms, 336 k-points, spin-polarised): 2.0 min on 16 vCPUs (Intel Xeon)."]}}